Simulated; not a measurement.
{"formula": "Tl3PbIn3Br8", "space_group": "R-3m", "property": "orbital make-up of the electronic states", "method": {"name": "r²SCAN+rVV10, with Löwdin's projections of the states", "program": "our DFT code", "known_error": "In our tests on 61 crystals, our DFT code and VASP agreed within 0.05 eV on a centre and 1 point on a share nine times in ten, but another choice of orbitals often changes a share by 10 to 60% of itself, and typically moves a centre by 0.1 eV, or by 0.3 for an early metal's d and 0.7 for a metal's p."}, "notes": ["Our DFT code projects the states on free atoms' orbitals, made orthogonal by Löwdin's method, and our own script averages over energy, so counts and shares are approximate.", "A shell's centre is the mean energy of the middle 80% of its filled states, over all its element's atoms, and its marks are the means around their 10% and 90% points. Its count includes its share of the bonds, so a formally empty shell has one too.", "Energies are from the valence-band top, and states are counted down to −17 eV. A shell may have gaps between its marks, so its centre is a mean and needn't be a level. Weight in a distant band can pull a mark far out, and the centre too.", "The shares of the highest filled and the lowest empty state are means over any states that are degenerate with them. Those within 0.3 eV can differ, since a flatter band nearby can outweigh that state.", "The rest of the states lies in shells that aren't named, such as most elements' outer s, or in no orbital, as between the atoms.", "These states are calculated without spin–orbit coupling, which would split Br 4p, In 5p, Pb 6p and Tl 6p.", "The remaining notes are on the crystal's structure and ground state.", "With spin–orbit coupling a gap in r²SCAN+rVV10 is usually too narrow, so it needn't be nearer the real one than the gap without."], "caution": "The crystal's structure or ground state is in some doubt; see the notes after the results.", "values": {"filled_shells": {"Tl 6s": {"electrons_per_atom": 2.0, "centre_eV": -4.45, "lower_mark_eV": -5.5, "upper_mark_eV": -1.4}, "Tl 6p": {"electrons_per_atom": 0.8, "centre_eV": null, "lower_mark_eV": null, "upper_mark_eV": -1.4}, "Pb 6s": {"electrons_per_atom": 2.0, "centre_eV": -7.5, "lower_mark_eV": -8.4, "upper_mark_eV": -1.5}, "Pb 6p": {"electrons_per_atom": 1.3, "centre_eV": null, "lower_mark_eV": null, "upper_mark_eV": -3.0}, "In 5s": {"electrons_per_atom": 1.9, "centre_eV": -2.69, "lower_mark_eV": -4.7, "upper_mark_eV": -0.5}, "In 5p": {"electrons_per_atom": 0.8, "centre_eV": null, "lower_mark_eV": null, "upper_mark_eV": -2.1}, "Br 4p": {"electrons_per_atom": 5.4, "centre_eV": -2.72, "lower_mark_eV": -4.4, "upper_mark_eV": -1.3}}, "shares_within_0.3_eV_of_the_valence_band_top_percent": {"Br 4p": 49, "In 5s": 35, "Tl 6s": 11, "Tl 6p": 2, "In 5p": 1, "the rest": 1}, "shares_within_0.3_eV_of_the_conduction_band_bottom_percent": {"In 5p": 40, "Tl 6p": 37, "Pb 6p": 5, "Br 4p": 3, "In 5s": 1, "the rest": 14}, "shares_of_the_highest_filled_state_percent": {"Br 4p": 51, "In 5s": 35, "Tl 6s": 13, "the rest": 1}, "shares_of_the_lowest_empty_state_percent": {"In 5p": 43, "Tl 6p": 42, "the rest": 15}}, "structure": {"cell": {"a": 9.26, "c": 22.836}, "sites": [["Tl", "9d", 0.5, 0, 0.5], ["Pb", "3a", 0, 0, 0], ["In", "9e", 0.5, 0, 0], ["Br", "6c", 0, 0, 0.2508], ["Br", "18h", 0.1555, 0.8445, 0.077]], "relaxed_in": "r²SCAN+rVV10", "starting_structure": "a calculated one from the Alexandria database"}, "ground_state": {"method": "r²SCAN+rVV10", "program": "our DFT code", "energy_above_hull_meV_per_atom": 68, "magnetic_order": "none"}, "notes_on_the_results": {"notes": ["Part of Tl 6p lies far down, among the s bands, which pull its lower mark down to −15.0 eV, and can pull its centre too, which comes out at −4.78 eV, so neither is given as a value.", "Part of Pb 6p lies far down, among the s bands, which pull its lower mark down to −14.0 eV, and can pull its centre too, which comes out at −4.47 eV, so neither is given as a value.", "Part of In 5p lies far down, among the s bands, which pull its lower mark down to −15.0 eV, and can pull its centre too, which comes out at −4.66 eV, so neither is given as a value.", "The remaining notes are on the crystal's structure and ground state.", "Spin–orbit coupling narrows the gap in r²SCAN+rVV10 little, if at all. In our tests on such compounds of Pb, Bi or Po, that gap was typically 20 to 30% narrower than HSE06's, which may itself be too wide."]}, "run_times": {"this_property": ["Our DFT code, r²SCAN+rVV10 single point with density of states (15 atoms, 4×4×4 k-mesh, 8×8×8 k-mesh for the density of states): 44 s on 16 vCPUs (Intel Xeon)."]}}